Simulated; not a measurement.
{"formula": "Tl2Cu2US4", "space_group": "C2/m", "property": "magnetic ordering temperature, exchange couplings and magnons", "method": {"name": "r²SCAN fit to collinear orders' energies, with a classical Monte Carlo", "program": "The DFT code and UppASD 6.0.2", "known_error": "Our tests had too few crystals with such spins to give its error."}, "notes": ["These values belong to the calculated collinear order, which may well not be the real one, and another order would have others.", "The couplings are from the energies of collinear orders, with the relaxed crystal held. 14 runs were made, in cells of up to 36 atoms. The k-meshes have 24 to 64 points.", "The Curie–Weiss temperature is much rougher than an ordering temperature, and can have the wrong sign where couplings compete.", "With the same couplings, quantum spins S would have mean-field and Curie–Weiss temperatures (S + 1)/S times as large as these classical ones.", "The remaining notes are on the crystal's structure and ground state.", "A partly filled 5f shell has several states in r²SCAN, and a calculation can end in one that is up to 0.1 eV per atom above the lowest, with another gap and another ranking of the magnetic orders.", "The ground state's moments on uranium are the spins alone, without the orbital moments that spin–orbit coupling brings. The real moments on uranium, and their order, may be quite different, or they may vanish.", "r²SCAN puts the filled 5f levels of uranium too high and the empty ones too low, so the real gap may be much wider than r²SCAN's.", "The ground state's two gaps alone don't show whether spin–orbit coupling has inverted the bands.", "With spin–orbit coupling a gap in r²SCAN is usually too narrow, unless the bands are inverted, so it needn't be nearer the real one than the gap without.", "r²SCAN can choose the wrong magnetic order, or give one to a crystal that really has none."], "caution": "Some of these results are doubtful; see the notes after them.", "structure": {"cell": {"a": 14.298, "b": 3.959, "c": 7.68, "beta": 109.27}, "sites": [["Tl", "4i", 0.1392, 0, 0.5731], ["Cu", "4i", 0.3176, 0, 0.0137], ["U", "2a", 0, 0, 0], ["S", "4i", 0.1983, 0, 0.1667], ["S", "4i", 0.4756, 0, 0.2275]], "relaxed_in": "r²SCAN", "starting_structure": "a calculated one from the Alexandria database"}, "values": {"curie_temperature_K": null}, "ground_state": {"method": "r²SCAN", "program": "dft", "energy_above_hull_meV_per_atom": 0, "magnetic_order": "ferromagnetic", "kind_of_order_is_decided_in_this_method": false}, "notes_on_the_results": {"notes": ["The fit is too poor for any of the figures below to be given as a value. Such a misfit comes from couplings of more than two spins, from orbitals that are filled differently in different orders, or from longer couplings than could be fitted.", "They are fitted to E = −Σ J e·e over pairs of unit vectors, so a positive J favours parallel spins. There are 4 couplings, out to 7.9 Å, which take in those of longer bonds. Of the couplings, 3 are too small to tell from none, and taken as none. The fit misses the energies by 8.0 meV per spin, where those energies span 31 meV per spin. The spins are U 2.0 μB, by the orders' net moments. Spin–orbit coupling is left out, and the functional describes the f moments of U badly, so what follows may be far from the truth.", "The chief couplings in meV, each with the first atom's number of such neighbours: U–U +10.1 (2 at 7.92 Å).", "All of one atom's couplings add up to: U +20.2 meV.", "In the model this order is stable against every small turn, so no spiral, canting or other order lies lower.", "In a classical Monte Carlo (UppASD) it orders at 2.2 K, against 78 K in mean field. Its couplings of over a twentieth of the strongest join the spins only into chains. The Monte Carlo's figure then rests on what little holds the order together, and on the shape of the sample that was simulated, so it isn't given as a value. Whether and where the real crystal orders would also depend on quantum fluctuations and on the anisotropy, which is left out. The Curie–Weiss temperature is +78 K for these classical spins.", "Magnons, by UppASD's linear spin-wave theory without anisotropy: their band is 39 meV wide, and some spins twist almost freely, at least in one direction, so no stiffness is given for the long waves.", "The remaining notes are on the crystal's structure and ground state.", "The magnetic order is undecided, since the lowest states are too close to rank with confidence.", "The gap depends on the order: in r²SCAN and on the same k-points, another state, with opposed spins and no net moment, has a gap that is 0.09 eV wider."]}, "run_times": {"this_property": ["r²SCAN single point, 14 runs (spin-polarised): from 11 s (18 atoms, 48 k-points) to 3.7 min (36 atoms, 24 k-points) on 16 vCPUs, summing to 16 min.", "UppASD, classical Heisenberg Monte Carlo temperature scan with the model's ground state and spin waves (1 spin and 1 coupling per cell, supercells of some thousands of spins): 20 s on 16 vCPUs (AMD EPYC).", "Together these used 4.3 vCPU-hours."]}}